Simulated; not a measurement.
{"formula": "MgHgPtO4", "space_group": "Imma", "property": "band gap", "method": {"name": "HSE06, without phonons or spin–orbit coupling, but for the values that name the coupling", "program": "dft", "known_error": "We have no test on such crystals, and in our tests on nine compounds of Pd, Pt or Ir without moments, none an oxide, fluoride or chloride, HSE06 missed the measured gap by 0.3 eV on average, either way."}, "notes": ["The change that spin–orbit coupling makes to the gap is from HSE06 made self-consistent with it.", "Coordinates of k are in the reciprocal axes of the conventional cell."], "values": {"band_gap_eV": 2.48, "gap_type": "direct", "valence_top_at": "zone-boundary point k = (0, 0, 1)", "conduction_bottom_at": "zone-boundary point k = (0, 0, 1)", "least_direct_gap_eV": 2.48, "band_gap_with_spin_orbit_eV": 2.45, "gap_type_with_spin_orbit": "indirect, but nearly direct", "least_direct_gap_with_spin_orbit_eV": 2.47}, "structure": {"cell": {"a": 6.183, "b": 6.396, "c": 8.844}, "sites": [["Mg", "4c", 0.25, 0.25, 0.25], ["Hg", "4e", 0, 0.25, 0.6557], ["Pt", "4a", 0, 0, 0], ["O", "8h", 0, 0.0424, 0.2275], ["O", "8i", 0.2061, 0.25, 0.01]], "relaxed_in": "r²SCAN", "starting_structure": "a guess, made by putting other elements into another crystal's structure, and relaxing or resizing it with learned potentials"}, "ground_state": {"method": "r²SCAN", "program": "dft", "energy_above_hull_meV_per_atom": 0, "band_gap_eV": 1.19, "band_gap_with_spin_orbit_eV": 1.2, "magnetic_order": "none"}, "run_times": {"this_property": ["HSE06 single point with band energies, 2 runs (14 atoms): 10 s (3×3×3 k-mesh, bands at 1 k-point) and 28 s (108 k-points, bands at 4 k-points) on 16 vCPUs (AMD EPYC).", "HSE06+SOC single point with band energies (14 atoms, 3×3×3 k-mesh, bands at 1 k-point): 57 s on 16 vCPUs (AMD EPYC).", "Together these used 25 vCPU-minutes."]}}